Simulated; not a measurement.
{"material": "amorphous Si₃₅In₁₂Te₅₃", "nominal_atomic_percent": {"In": 12.0, "Si": 35.0, "Te": 53.0}, "how_its_cells_were_made": "A learned potential (a NEP) cooled 6 melts of about 100 atoms (starting temperature 1200 K) at 0.7 K/ps, under 0.3 GPa, and another, PET-MAD, annealed them. VASP, in r²SCAN+rVV10 without spin, then relaxed each glass's atoms and volume at 0 K. The melts were cooled under a load, which was chosen to bring six trial glasses near their measured densities. So fast a quench leaves more disorder than a real glass has, and the composition may really crystallise or unmix.", "cell": "Number 1 of 6. One cell's values scatter about the glass's.", "atoms_in_the_cell": {"In": 12, "Si": 35, "Te": 53}, "structure": {"method": "A learned potential's quench, last relaxed in r²SCAN+rVV10 by our DFT code.", "cubic_cell_side_angstrom": 14.947, "positions_angstrom": {"In": [[3.45, 14.78, 6.46], [12.46, 4.08, 2.44], [12.73, 6.26, 5.51], [2.53, 2.76, 3.49], [13.9, 13.83, 5.96], [7.69, 13.29, 12.18], [10.0, 3.55, 13.73], [12.65, 0.65, 4.12], [0.04, 13.46, 10.3], [4.32, 1.38, 13.71], [7.42, 1.49, 7.04], [10.41, 10.92, 11.13]], "Si": [[0.94, 8.88, 6.64], [0.32, 14.08, 1.25], [8.89, 4.33, 4.31], [1.87, 7.39, 9.97], [1.54, 10.35, 12.28], [8.31, 11.11, 3.14], [3.8, 10.72, 9.3], [11.01, 2.25, 9.37], [6.32, 11.65, 6.38], [3.62, 3.02, 9.1], [9.11, 1.98, 3.62], [0.21, 12.3, 12.67], [4.76, 10.05, 7.21], [1.8, 9.71, 10.05], [0.33, 6.74, 2.09], [7.28, 2.52, 11.1], [3.98, 6.6, 10.65], [1.16, 8.28, 13.3], [3.35, 12.64, 14.58], [10.99, 3.83, 7.58], [8.48, 10.79, 6.92], [6.63, 3.63, 1.65], [14.47, 0.81, 9.11], [14.29, 8.38, 14.7], [3.67, 11.0, 12.97], [5.0, 4.94, 9.37], [13.05, 11.9, 13.69], [3.12, 7.41, 14.23], [0.63, 10.6, 8.22], [12.6, 9.56, 13.59], [12.18, 3.04, 11.27], [8.97, 10.14, 0.1], [1.71, 13.07, 2.84], [5.99, 8.19, 7.95], [1.37, 13.83, 14.09]], "Te": [[5.05, 6.04, 7.1], [11.02, 5.23, 11.69], [0.21, 5.33, 4.16], [4.26, 3.42, 0.72], [6.97, 1.31, 2.5], [3.5, 14.68, 3.65], [13.65, 8.99, 5.51], [0.22, 6.58, 11.68], [8.39, 8.28, 7.19], [0.45, 11.91, 4.62], [4.77, 12.28, 11.08], [12.57, 3.1, 5.76], [9.25, 12.42, 1.17], [10.08, 11.08, 4.95], [7.63, 8.99, 1.92], [8.56, 4.29, 6.86], [7.36, 4.92, 10.41], [12.33, 1.97, 13.52], [10.84, 1.15, 2.01], [10.89, 8.57, 0.21], [6.14, 12.12, 3.93], [4.97, 9.12, 14.07], [9.14, 12.17, 8.91], [0.78, 1.05, 6.86], [5.86, 13.73, 7.75], [1.6, 1.1, 12.97], [14.46, 3.13, 10.09], [11.34, 13.26, 12.41], [2.86, 6.79, 1.74], [2.23, 12.58, 8.27], [4.71, 2.43, 6.75], [13.19, 12.61, 1.2], [8.1, 10.16, 12.7], [12.08, 0.17, 8.45], [11.94, 6.04, 8.2], [2.82, 11.16, 1.59], [6.5, 5.07, 3.74], [10.46, 6.26, 3.75], [3.14, 9.38, 5.36], [5.48, 13.97, 14.71], [1.05, 6.6, 7.74], [14.86, 1.48, 2.13], [5.69, 8.47, 10.47], [4.99, 1.5, 10.76], [7.83, 1.73, 13.37], [8.75, 1.02, 9.63], [14.39, 9.09, 2.19], [4.02, 5.44, 12.89], [12.44, 9.03, 11.13], [8.54, 4.99, 0.69], [13.91, 5.86, 0.11], [9.28, 0.23, 5.42], [13.37, 11.87, 8.31]]}}, "density": {"method": "The volume that VASP's r²SCAN+rVV10 gave after the learned potential's quench.", "known_error": "It was about 4% under the measured density in 32 chalcogenide glasses and films.", "g_per_cm3": 4.54}, "thermal_conductivity": {"method": "Calculated by the harmonic theory of Allen and Feldman, in r²SCAN+rVV10 without spin, by our plane-wave PAW DFT code. That relaxed the cell's atoms again at its volume, to 0.003 eV/Å, and found its force constants by perturbation theory, at 300 eV and Γ. They were interpolated to 4×4×4 wavevectors, with the long-ranged forces of the Born charges. A mode's diffusivity sums its couplings to the others by the heat flux, and we gave that sum's delta function a Gaussian's standard deviation of 0.36 meV, which is four spacings of the lower half of the modes. The modes have Bose–Einstein statistics, and the structure is frozen at every temperature. Anharmonicity, the long free paths of sound waves, any electrons' heat and a film's interfaces are left out.", "known_error": "It usually reads low, and it failed its check on changes. For about 35 chalcogenide glasses and films at room temperature, it gave a median of about 0.75 of the measured value, and 0.6 to 1.15 for eight in ten. Most bulk selenides read about 0.7, as did Ge₂Sb₂Te₅, the best-measured film, while one laboratory's films and two Te-rich glasses mostly read high. It followed the changes among bulk Ge–Ga–Se glasses, but among like tellurides it did worse than assuming none. Other temperatures are unchecked, and many such glasses soften or crystallise below 600 K.", "at_300_k_w_per_m_k": 0.121, "along_x_y_and_z_at_300_k_w_per_m_k": [0.121, 0.101, 0.142], "by_temperature_w_per_m_k": {"100 K": 0.11, "150 K": 0.116, "200 K": 0.119, "250 K": 0.12, "300 K": 0.121, "400 K": 0.122, "500 K": 0.123, "600 K": 0.123}}, "dielectric_response": {"method": "Perturbation theory in r²SCAN+rVV10 by our DFT code, on one shifted k-point, with the ions' part from the harmonic modes at Γ. One soft mode can dominate that part in a cell.", "known_error": "These weren't checked against measurements, and defect levels in a quenched cell's gap can inflate them. In 99 chalcogenide cells the electronic constant was a median 6% above that of a method in VASP, and the static one 9%. In this cell, the program warned that the k-points may be too few for this response.", "electronic_dielectric_constant": 9.69, "static_dielectric_constant": 13.8, "mean_born_charges_e": {"In": 2.52, "Si": 1.19, "Te": -1.36}}, "run_times": ["r²SCAN+rVV10 relaxation, perturbation theory with a field and Allen–Feldman sums in our DFT code (100 atoms): 1,067 s on 16 vCPUs (AMD EPYC)."]}